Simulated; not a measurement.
{"formula": "YMnCrO6", "space_group": "P-31c", "property": "relaxed structure and formation energy", "method": {"name": "r²SCAN+U (U = 1.7 eV on Mn and 1 eV on Cr)", "program": "dft", "known_error": "On oxides and halides with a U in our tests, it missed measured formation enthalpies by 0.03 eV per atom and volumes by 1% on average. Its competing phases and elements may have used one too. Put on one zero, their energies agreed within 0.13 meV per atom in nine of ten, but about one magnetic run in fifty ended in another state."}, "notes": ["A learned potential took the relaxation's first steps, and DFT finished it. No distortion of lower symmetry was looked for, except any that an order of spins or orbitals brings, so the crystal may be unstable against one.", "The hull is built from a list of measured and predicted phases of these elements, in the same method. Most of those were relaxed by a learned potential and then loosely by DFT, which in a few left the potential's cell as it was.", "The energies of the metals with a U, and of O₂, F₂ and Cl₂, each have a shift that is fitted to measured formation enthalpies.", "The formation energy is relative to hcp Y (ferromagnetic in r²SCAN, unlike the real metal; the moments lower that metal by about 40 meV per Y atom), Mn's fitted energy, Cr's fitted energy and O₂'s fitted energy.", "Our list of phases has no other structure of this formula, so none was compared.", "In our tests on oxides, the gap in r²SCAN with a U missed measured ones by 0.5 eV on average, and was about as often too wide as too narrow.", "r²SCAN+U can choose the wrong magnetic order, or give one to a crystal that really has none."], "caution": "Some of these results are doubtful; see the notes after them.", "structure": {"cell": {"a": 4.909, "c": 9.695}, "sites": [["Y", "2b", 0, 0, 0], ["Mn", "2c", "1/3", "2/3", 0.25], ["Cr", "2d", "2/3", "1/3", 0.25], ["O", "12i", 0.0032, 0.3726, 0.643]], "relaxed_in": "r²SCAN+U (U = 1.7 eV on Mn and 1 eV on Cr)", "before_relaxation": {"source": "a calculated one from the Open Quantum Materials Database", "space_group": "P-31c", "cell": {"a": 4.944, "c": 9.605}, "sites": [["Y", "2b", 0, 0, 0], ["Mn", "2c", "1/3", "2/3", 0.25], ["Cr", "2d", "2/3", "1/3", 0.25], ["O", "12i", 0.0034, 0.3725, 0.6408]]}}, "values": {"formation_energy_eV_per_atom": -2.409, "energy_above_hull_meV_per_atom": 91, "band_gap_eV": 0.43, "gap_is_direct": false, "least_direct_gap_eV": 0.46, "density_g_per_cm3": 4.79, "volume_Å3_per_atom": 11.24, "magnetic_order": "ferromagnetic", "kind_of_order_is_decided_in_this_method": true, "net_moment_μB_per_formula_unit": 4.0, "dimensions_of_bonding": 3, "is_polar": false, "nearest_neighbours_Å": {"Cr–O": 1.86, "Mn–O": 1.88, "Y–O": 2.29}, "neighbours": {"Y": "6 O at 2.29 Å [YO₆ octahedron]", "Mn": "6 O at 1.88 Å [MnO₆ octahedron, angles 81 to 95°]", "Cr": "6 O at 1.86 Å [CrO₆ octahedron, angles 82 to 95°]", "O": "1 Cr at 1.86 Å, 1 Mn at 1.88 Å (Cr–O–Mn 99°) and 1 Y at 2.29 Å"}, "shortest_distances_of_other_pairs_Å": {"Mn–Cr": 2.83, "Y–Mn": 3.73, "Y–Cr": 3.73}, "lowest_mixture_of_other_formulas": [{"formula": "Y2Cr3O12", "space_group": "Pba2", "share_of_atoms": 0.472, "formation_energy_eV_per_atom": -2.413, "structure_is_by_analogy": true}, {"formula": "YMn2O5", "space_group": "Pbam", "share_of_atoms": 0.444, "formation_energy_eV_per_atom": -2.673, "structure_is_from": "the Materials Project"}, {"formula": "CrO2", "space_group": "P4_2/mnm", "share_of_atoms": 0.083, "formation_energy_eV_per_atom": -2.077, "structure_is_from": "the Materials Project"}], "energy_above_that_mixture_meV_per_atom": 91}, "notes_on_the_results": {"notes": ["Through its 6 O, Y shares corners with 6 Mn and 6 Cr. Through its 6 O, Mn shares edges with 3 Cr, and corners with 6 Y. Through its 6 O, Cr shares edges with 3 Mn, and corners with 6 Y.", "Occupations of the d shells' natural orbitals, out of 1 for each spin, with U = 1 eV on Cr and 1.7 eV on Mn: Mn, majority 0.99, 0.98 × 2, 0.49 × 2 and minority 0.33 × 2, 0.13 × 2, 0.12; Cr, majority 0.96, 0.49 × 2, 0.41 × 2 and minority 0.39 × 2, 0.24 × 2, 0.18.", "The electrons with a U may settle in several states, and this is the lowest that a search found in this cell.", "The band gap is indirect, from a point near k = (0.25, 0.25, 0.14) to M. Both edges of the gap belong to the majority spin. The least direct gap within one spin lies at M. Here k is in the reciprocal axes of the conventional cell."]}, "run_times": {"relaxation_and_ground_state": ["The learned potential PET-OMat, first guess at the structure, which DFT may not use (18 atoms): 11 s on 4 vCPUs (AMD EPYC).", "r²SCAN+U single point, 24 runs (18 atoms, spin-polarised): from 11 s (32 k-points, light settings) to 74 s (75 k-points) on 4 vCPUs, summing to 14 min.", "r²SCAN+U single point, 13 runs (spin-polarised): from 11 s (18 atoms, 192 k-points, light settings) to 57 s (72 atoms, 36 k-points, light settings) on 16 vCPUs (AMD EPYC), summing to 6.0 min.", "r²SCAN+U search for the lowest filling of the orbitals, 2 runs (18 atoms, 18 k-points, spin-polarised, light settings): 13 s to 2.3 min each on 4 vCPUs.", "r²SCAN+U relaxation (18 atoms, 108 k-points, spin-polarised, 5 steps): 15 s on 16 vCPUs (AMD EPYC).", "r²SCAN+U single point (18 atoms, 108 k-points, light settings): 20 s on 4 vCPUs (Intel Xeon).", "r²SCAN+U single point (18 atoms, 108 k-points, light settings): 21 s on 16 vCPUs (AMD EPYC).", "r²SCAN+U single point with band energies, 2 runs (18 atoms, 256 k-points, spin-polarised): 12 s (bands at 21 k-points) and 20 s (bands at 74 k-points) on 16 vCPUs (AMD EPYC).", "Together these used 3.0 vCPU-hours."]}}